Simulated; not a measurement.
{"formula": "Bi4SeS5", "space_group": "C2/m", "property": "phonon spectrum", "method": {"name": "harmonic phonons by finite displacements in r²SCAN+rVV10", "program": "Our DFT code for the forces and phonopy 4.13 for the interpolation, with our own scripts for the force constants and sums", "known_error": "In our tests of r²SCAN, 11 of 136 crystals with a measured structure had an imaginary mode, and in 7 crystals whose lowest mode was at 20i to 73i cm⁻¹, VASP's lay within 9 cm⁻¹ of it."}, "notes": ["The LO–TO splitting is from Born charges and ε∞ found by perturbation theory in our DFT code with r²SCAN.", "The optical frequencies at Γ are without the shift of the longitudinal modes.", "The zone's boundary is listed only where a wave doubles the cell.", "The dispersion's lines are in the reciprocal axes of the conventional cell, and run from Γ up to the wave that doubles the primitive cell. A point with * is interpolated, which is least sure for the lowest branches, and can make a real mode imaginary. At ζ = 0 the longitudinal modes have their shift for that direction. On a superlattice under 10 Å across, a low mode with * can be off by half or more, as one was in our test of HfVGe. Here the interpolation may well make the lowest modes too soft.", "A negative frequency is an imaginary one.", "Wavevectors q are in the reciprocal axes of the conventional cell.", "The vibrations are calculated without spin–orbit coupling, which can shift them with such heavy atoms.", "The remaining notes are on the crystal's structure and ground state.", "The ground state's two gaps alone don't show whether spin–orbit coupling has inverted the bands.", "Without spin–orbit coupling, the gap in r²SCAN+rVV10 of a compound of Pb, Bi or Po can be far wider than the real one, as it is in PbTe and Bi₂Te₃.", "With spin–orbit coupling a gap in r²SCAN+rVV10 is usually too narrow, unless the bands are inverted, so it needn't be nearer the real one than the gap without."], "caution": "Some of these results are doubtful; see the notes after them.", "values": {"has_imaginary_modes": null, "highest_frequency_cm-1": 293, "optical_frequencies_at_gamma_cm-1": [17, 34, 39, 44, 46, 54, 57, 65, 66, 76, 92, 99, 100, 108, 128, 161, 173, 189, 196, 201, 206, 217, 229, 230, 248, 275, 281], "highest_longitudinal_frequency_at_gamma_cm-1": 287, "frequencies_at_zone_boundary_cm-1": {"q = (1, 0, 1/2)": [-9, 29, 38, 38, 42, 49, 51, 56, 59, 65, 81, 85, 95, 97, 114, 115, 124, 152, 174, 185, 185, 198, 200, 217, 218, 224, 247, 266, 283, 287], "q = (1, 0, 0)": [18, 21, 23, 26, 29, 43, 46, 56, 56, 60, 66, 70, 72, 88, 99, 115, 115, 122, 177, 180, 189, 192, 203, 214, 220, 225, 253, 253, 290, 292], "q = (0, 0, 1/2)": [18, 25, 31, 31, 38, 41, 50, 53, 54, 66, 72, 94, 95, 102, 107, 108, 123, 141, 178, 188, 188, 193, 204, 206, 223, 235, 242, 255, 278, 280], "q = (1/2, 1/2, 1/2)": [26, 39, 44, 45, 48, 55, 64, 66, 70, 82, 88, 93, 100, 108, 125, 126, 133, 136, 151, 161, 184, 189, 193, 203, 209, 213, 235, 247, 271, 275], "q = (1/2, 1/2, 0)": [34, 38, 44, 47, 49, 56, 58, 63, 66, 70, 83, 95, 96, 99, 109, 110, 121, 131, 159, 163, 186, 189, 198, 203, 206, 218, 235, 248, 269, 274]}, "dispersion_cm-1": {"(ζ, 0, 0)": {"ζ = 0": [0, 0, 0, 19, 34, 39, 44, 52, 54, 57, 66, 69, 78, 92, 99, 108, 128, 132, 173, 189, 192, 196, 201, 206, 217, 229, 248, 275, 281, 287], "ζ = 1/2*": [10, 15, 19, 31, 32, 34, 44, 51, 56, 57, 66, 69, 78, 90, 99, 112, 123, 125, 174, 186, 189, 194, 202, 211, 218, 228, 247, 265, 285, 292], "ζ = 1": [18, 21, 23, 26, 29, 43, 46, 56, 56, 60, 66, 70, 72, 88, 99, 115, 115, 122, 177, 180, 189, 192, 203, 214, 220, 225, 253, 253, 290, 292]}, "(0, ζ, 0)": {"ζ = 0": [0, 0, 0, 17, 35, 39, 44, 47, 54, 65, 66, 76, 92, 95, 99, 100, 128, 161, 166, 173, 192, 201, 206, 217, 229, 230, 248, 251, 275, 281], "ζ = 1/2*": [35, 38, 43, 47, 49, 55, 59, 59, 67, 73, 90, 91, 97, 98, 109, 113, 122, 131, 151, 165, 189, 189, 198, 204, 206, 218, 235, 246, 269, 275], "ζ = 1": [18, 21, 23, 26, 29, 43, 46, 56, 56, 60, 66, 70, 72, 88, 99, 115, 115, 122, 177, 180, 189, 192, 203, 214, 220, 225, 253, 253, 290, 292]}, "(0, 0, ζ)": {"ζ = 0": [0, 0, 0, 34, 39, 42, 44, 48, 54, 57, 66, 69, 92, 99, 100, 108, 128, 130, 173, 186, 189, 196, 201, 206, 223, 229, 248, 252, 276, 281], "ζ = 1/4*": [12, 19, 23, 35, 38, 43, 45, 50, 57, 62, 70, 93, 93, 96, 101, 110, 119, 136, 175, 187, 189, 195, 203, 206, 223, 232, 245, 254, 277, 280], "ζ = 1/2": [18, 25, 31, 31, 38, 41, 50, 53, 54, 66, 72, 94, 95, 102, 107, 108, 123, 141, 178, 188, 188, 193, 204, 206, 223, 235, 242, 255, 278, 280]}}, "density_of_states": {"bin_width_cm-1": 20, "percent_of_modes": [1, 9, 14, 10, 8, 8, 7, 4, 6, 10, 7, 4, 4, 5, 2], "percent_imaginary": "<0.1"}, "mean_frequency_cm-1": null, "zero_point_energy_meV_per_atom": null, "vibrational_entropy_J_per_K_mol_atoms": null, "isochoric_heat_capacity_J_per_K_mol_atoms": null}, "structure": {"cell": {"a": 17.618, "b": 4.066, "c": 8.15, "beta": 105.84}, "sites": [["Bi", "4i", 0.1827, 0, 0.1146], ["Bi", "4i", 0.4844, 0, 0.7229], ["Se", "2a", 0, 0, 0], ["S", "2c", 0, 0, 0.5], ["S", "4i", 0.3377, 0, 0.1353], ["S", "4i", 0.3327, 0, 0.6524]], "relaxed_in": "r²SCAN+rVV10", "starting_structure": "a calculated one from the Alexandria database"}, "ground_state": {"method": "r²SCAN+rVV10", "program": "our DFT code", "energy_above_hull_meV_per_atom": 102, "magnetic_order": "none"}, "notes_on_the_results": {"notes": ["The force constants are from frozen waves at 6 distinct wavevectors, on a superlattice that is at least 8 Å across. One more wave was calculated, where the interpolation was imaginary.", "It isn't settled whether any mode is imaginary. The lowest calculated mode is 9i cm⁻¹ at q = (1, 0, 1/2). That mode's stiffness is within the calculation's noise of zero. It has 53% of its kinetic energy on Bi and 47% on S. S moves furthest.", "The sums over the modes don't count as values, since they need every mode to be real, which is in doubt. With every imaginary mode taken as a real one of the same size, the sums over the zone give a mean frequency of 132 cm⁻¹, a zero-point energy of 24.6 meV per atom, and at 298 K an entropy of 41.9 and a heat capacity of 23.9 J/(K·mol of atoms)."]}, "run_times": {"this_property": ["Our DFT code, r²SCAN+rVV10 single point, 101 runs: from 13 s (10 atoms, 192 k-points) to 6.5 min (80 atoms, 24 k-points) on 16 vCPUs (AMD EPYC), summing to 1.9 h.", "Our DFT code, r²SCAN DFPT permittivity and Born charges with their ground state (10 atoms, 96 k-points, 1,024-point k-mesh for the density and further k-points of its own for the field's response): 3.9 min on 16 vCPUs (AMD EPYC).", "phonopy, phonon spectrum and thermal properties from given force constants (10 atoms): 3 s on 4 vCPUs (Intel Xeon).", "phonopy, phonon density of states from given force constants (10 atoms): 2 s on 4 vCPUs (Intel Xeon).", "phonopy, phonon dispersion from given force constants (10 atoms): 2 s on 4 vCPUs (Intel Xeon).", "Together these used 31 vCPU-hours."]}}